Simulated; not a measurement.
{"material": "Pnma Co₂Si(100) on Fm-3m GdSb(100)", "family": "joints between two conductors", "design": {"substrate": "GdSb", "film": "Co2Si", "fit": 1}, "method": "One abrupt interface between two stoichiometric slabs in vacuum, at 0 K, with the film strained to the substrate. Indices are on the axes of each space group's standard setting. Each crystal was relaxed beforehand in r²SCAN+rVV10 in VASP. The learned potential PET-MAD ranked its faces and endings, and with D3 chose the arrangement, and but for magnetic metals and some other magnets set the film's thinning and inner displacements and each slab's far face, which DFT holds as they are. r²SCAN+rVV10 in our DFT code (PAW, 480 eV, dipole correction) relaxed up to 6 Å on each side of the interface, and the same atoms of each slab alone, for up to three pairs of endings. The values are those of the pair with the highest work of separation less the cost of its two cuts, which is the potential's less what the bare slabs gain in DFT.", "check_against_measurements": {"summary": "The works were compared with published values for 30 pairs. The 6 pairs of solid elements, whose values rest on estimated surface energies, were 0.27 J/m² off (root mean square), but the 24 of a metal on a carbide, nitride or boride, mostly measured as liquid drops and then raised by 28% (the median by which the solid metals' calculated surface energies exceed their liquids' measured surface tensions), were 1.3 J/m² too high on average, and their differences hardly beat predicting none (1.15 against 1.26 J/m²). The work functions of 41 faces, nearly all of elements, were 0.31 eV off, and 0.11 eV too low on average. Works between other compounds, and the distance, are unchecked. About a fifth of the library was added after this comparison: most of its magnets, ordered alloys and semimetals, every crystal of over 24 atoms, and those with Pr, Nd or a noble gas.", "properties": {"work of separation": {"bar": "missed, with an error in a change of 1.18 J/m², against a bar of 0.45 and 1.44 for predicting no change", "least_change_taken_as_resolved": "1.45 J/m²"}, "contact potential": {"bar": "missed, with an error in a change of 0.41 eV, against a bar of 0.30 and 0.82 for predicting no change", "least_change_taken_as_resolved": "0.45 eV"}}}, "known_limit": "Where our DFT code holds a lanthanide's 4f shell in the core, it uses pslibrary's PAW files with an added f projector. That projector was set by agreement with VASP, so a repeat in VASP isn't wholly independent.", "warnings": ["Co₂Si is taken to have no magnetic order, and so has no spin here, whether or not r²SCAN would give it a moment.", "The 4f electrons of Gd are held in the core, as for a trivalent atom, by pslibrary's PAW files with an added f projector that was set by agreement with VASP.", "Nothing tests how far the two crystals would react in time, or whether this interface could be grown. Other faces, endings or oxygen contents can give very different values."], "caution": "Some of these results are doubtful; see the notes after them.", "substrate": {"formula": "GdSb", "space_group": "Fm-3m", "lattice_lengths_A": [6.228, 6.228, 6.228], "face": "(100)", "cells_in_the_ending": 1, "outer_planes_before_relaxing": "GdSb, GdSb at 3.1 Å", "on_the_relaxed_bare_face": "each element's outermost atom lies at a depth of 0.0 Å for Sb and 0.2 Å for Gd", "bare_work_function_eV": 4.11}, "film": {"formula": "Co2Si", "space_group": "Pnma", "lattice_lengths_A": [4.798, 3.659, 6.982], "face": "(100)", "cells_in_the_ending": 1, "outer_planes_before_relaxing": "Co, Co at 0.4 Å, CoSi at 1.1 Å, CoSi at 1.7 Å", "on_the_relaxed_bare_face": "each element's outermost atom lies at a depth of 0.0 Å for Co and 0.9 Å for Si", "note": "The lattice lengths are the unstrained crystal's, and the bare levels the strained film's.", "bare_work_function_eV": 4.09}, "fit": "4 cells of Co₂Si(100) on 5 of GdSb(100), with [02-1] along [01-3], in 97.0 Å² and 160 atoms; the film is strained by −0.3% and −4.9% in the plane and +2.6% along its normal", "values": {"work_of_separation_J_per_m2": 2.78, "shortest_distance_across_A": 2.47, "contact_potential_eV": -0.02}, "standard_errors": {}, "definitions": {"work_of_separation_J_per_m2": "The energy to part the interface into two relaxed slabs, with the film still strained.", "shortest_distance_across_A": "The shortest distance between an atom of the substrate and one of the film.", "contact_potential_eV": "The film's work function less the substrate's, on the bare faces that join."}, "search": ["the learned potential PET-MAD, with D3's dispersion, relaxed 30 placings of 3 pairs of endings, and has a work of separation of 2.99 J/m² for this one", "GdSb ends, before relaxing and in one cell of its face, in GdSb, GdSb at 3.1 Å", "Co₂Si ends, before relaxing and in one cell of its face, in Co, Co at 0.4 Å, CoSi at 1.1 Å, CoSi at 1.7 Å", "the potential has no spin, and was given Y in place of Gd"], "other_endings": ["in the same DFT with Co₂Si ending in Co, CoSi at 0.7 Å, CoSi at 1.3 Å, Co at 2.0 Å, which ranks 0.27 J/m² behind: contact potential +0.31 eV and work of separation 2.35 J/m², with a bare work function of 4.42 eV for Co₂Si and Co–Sb nearest across (its joined cell's furthest atom, of Si, moved 0.64 Å)", "in the same DFT with Co₂Si ending in CoSi, CoSi at 0.7 Å, Co at 1.4 Å, Co at 1.8 Å, which ranks 0.86 J/m² behind: contact potential +0.58 eV and work of separation 1.92 J/m², with a bare work function of 4.69 eV for Co₂Si and Co–Sb nearest across (its joined cell's furthest atom, of Sb, moved 0.80 Å)"], "bonding": "shortest distance across 2.47 Å (Co–Sb, the film's atom first); contacts within 1.17 times their covalent radii and 0.7 Å of both atoms' shortest: Co–Sb 16.5 per nm² at 2.47–2.89 Å, Co–Gd 15.5 per nm² at 2.60–3.20 Å, Si–Sb 1.0 per nm² at 2.82 Å, Si–Gd 5.2 per nm² at 3.06–3.25 Å", "structure": {"cell_A": [[4.404, 8.808, 0.0], [-8.808, 4.404, 0.0], [0.0, 0.0, 35.84]], "symbols": "Gd Sb Gd Sb Gd Sb Gd Sb Gd Sb Gd Sb Gd Sb Gd Sb Gd Sb Gd Sb Gd Sb Gd Sb Gd Sb Gd Sb Gd Sb Gd Sb Gd Sb Gd Sb Gd Sb Gd Sb Co Si Si Co Co Co Co Si Si Co Co Co Co Si Si Co Co Co Co Si Si Co Co Co Co Si Si Co Co Co Co Si Si Co Co Co Co Si Si Co Co Co Co Si Si Co Co Co Co Si Si Co Co Co Co Si Si Co Co Co Co Si Si Co Co Co Co Si Si Co Co Co Co Si Si Co Co Co Co Si Si Co Co Co Co Si Si Co Co Co Co Si Si Co Co Co Co Si Si Co Co Co Co Si Si Co Co Co Co Si Si Co Co Co Co Si Si Co Co Co", "substrate_atoms": 40, "positions_from_the_learned_potential_A": [[-2.21, 6.61, 6.92], [-4.41, 4.41, 6.67], [-4.4, 4.41, 9.83], [-2.2, 6.61, 9.9], [-2.2, 6.61, 12.92], [-4.42, 4.41, 12.9], [-4.46, 4.44, 15.95], [-2.31, 6.59, 15.95], [-2.21, 11.02, 6.92], [-4.41, 8.82, 6.67], [-4.4, 8.81, 9.83], [-2.2, 11.02, 9.9], [-2.18, 10.98, 12.96], [-4.41, 8.82, 12.93], [-4.49, 8.69, 16.02], [-2.14, 10.86, 16.1], [-6.61, 6.61, 6.92], [-0.0, 0.01, 6.67], [0.0, 0.01, 9.83], [-6.61, 6.61, 9.9], [-6.6, 6.63, 12.98], [0.0, 0.01, 12.84], [-8.73, 4.4, 15.81], [-6.77, 6.69, 16.2], [2.2, 6.61, 6.92], [-0.0, 4.41, 6.67], [0.0, 4.41, 9.83], [2.2, 6.61, 9.9], [2.21, 6.61, 12.98], [-0.0, 4.41, 12.92], [0.07, 4.64, 15.98], [2.42, 6.61, 16.23], [-2.21, 2.21, 6.92], [-0.0, 8.82, 6.67], [0.0, 8.81, 9.83], [-2.2, 2.21, 9.9], [-2.22, 2.22, 12.99], [0.03, 8.8, 12.95], [0.04, 8.7, 16.07], [-2.23, 2.31, 16.22], [0.53, 5.62, 29.17], [2.63, 6.32, 29.02], [-2.22, 10.21, 28.48], [-4.43, 9.48, 28.37], [2.16, 4.33, 27.83], [-3.59, 11.59, 27.41], [2.98, 6.44, 26.76], [0.79, 5.71, 26.68], [-4.15, 9.57, 26.1], [-1.97, 10.29, 26.02], [-6.32, 8.85, 25.38], [-3.94, 11.47, 24.95], [0.53, 5.62, 24.37], [2.7, 6.35, 24.19], [-2.26, 10.2, 23.72], [-4.43, 9.48, 23.56], [2.11, 4.3, 22.95], [-3.55, 11.6, 22.53], [2.98, 6.43, 21.89], [0.81, 5.72, 21.85], [-4.13, 9.55, 21.28], [-1.96, 10.3, 21.14], [-6.29, 8.79, 20.49], [-3.94, 11.47, 20.1], [0.56, 5.65, 19.63], [2.75, 6.33, 19.33], [-2.27, 10.29, 18.89], [-4.4, 9.33, 18.89], [2.04, 4.4, 18.02], [-4.09, 11.31, 17.68], [-7.18, 6.72, 29.17], [-5.08, 7.42, 29.02], [-1.12, 6.91, 28.48], [-3.32, 6.17, 28.37], [-5.55, 5.43, 27.83], [-2.49, 8.29, 27.41], [-4.73, 7.54, 26.76], [-6.92, 6.81, 26.68], [-3.05, 6.26, 26.1], [-0.87, 6.99, 26.02], [-5.21, 5.54, 25.38], [-2.84, 8.17, 24.95], [-7.18, 6.72, 24.37], [-5.01, 7.45, 24.19], [-1.16, 6.89, 23.72], [-3.33, 6.18, 23.56], [-5.6, 5.42, 22.94], [-2.45, 8.29, 22.53], [-4.72, 7.53, 21.94], [-6.89, 6.82, 21.74], [-3.05, 6.27, 21.27], [-0.87, 6.97, 21.11], [-5.17, 5.6, 20.46], [-2.8, 8.14, 20.09], [-7.27, 6.74, 19.48], [-5.22, 7.36, 18.96], [-1.13, 6.77, 18.71], [-3.37, 6.27, 18.64], [-5.75, 5.33, 18.1], [-2.37, 8.42, 17.7], [-6.08, 3.42, 29.17], [-3.98, 4.12, 29.02], [-0.02, 3.6, 28.48], [-2.22, 2.87, 28.37], [-0.04, 10.94, 27.83], [-1.39, 4.98, 27.41], [-3.63, 4.24, 26.76], [-5.82, 3.5, 26.68], [-1.95, 2.96, 26.1], [0.23, 3.69, 26.02], [-4.11, 2.24, 25.38], [-1.74, 4.86, 24.95], [-6.08, 3.42, 24.37], [-3.91, 4.14, 24.19], [-0.06, 3.59, 23.72], [-2.22, 2.87, 23.56], [-0.09, 10.91, 22.93], [-1.37, 4.99, 22.52], [-3.63, 4.23, 21.89], [-5.79, 3.52, 21.8], [-1.96, 2.96, 21.26], [0.21, 3.7, 21.15], [-4.08, 2.21, 20.42], [-1.79, 4.88, 20.02], [-6.06, 3.46, 19.58], [-3.95, 4.16, 19.07], [-0.12, 3.74, 18.87], [-2.22, 2.72, 18.84], [-0.18, 11.03, 17.93], [-2.0, 4.61, 17.58], [-0.57, 8.92, 29.17], [1.53, 9.63, 29.02], [-7.72, 4.7, 28.48], [3.28, 8.38, 28.37], [1.06, 7.63, 27.83], [-0.28, 1.68, 27.41], [1.88, 9.74, 26.76], [-0.32, 9.01, 26.68], [3.56, 8.47, 26.1], [-7.48, 4.79, 26.02], [1.39, 7.74, 25.38], [-0.64, 1.56, 24.95], [-0.57, 8.92, 24.37], [1.59, 9.65, 24.19], [-7.76, 4.69, 23.72], [3.28, 8.38, 23.56], [1.0, 7.63, 22.95], [-0.25, 1.69, 22.53], [1.88, 9.75, 21.94], [-0.27, 9.02, 21.71], [3.56, 8.48, 21.28], [-7.47, 4.79, 21.12], [1.42, 7.81, 20.5], [-0.62, 1.56, 20.11], [-0.62, 8.86, 19.44], [1.34, 9.53, 18.88], [-7.82, 4.59, 18.78], [3.23, 8.45, 18.77], [1.06, 7.39, 18.14], [-0.15, 1.88, 17.68]], "relaxed_positions_A": [[-2.21, 6.61, 6.92], [-4.41, 4.41, 6.67], [-4.4, 4.41, 9.83], [-2.2, 6.61, 9.9], [-2.21, 6.62, 12.94], [-4.42, 4.41, 12.93], [-4.47, 4.47, 16.0], [-2.28, 6.59, 16.05], [-2.21, 11.02, 6.92], [-4.41, 8.82, 6.67], [-4.4, 8.81, 9.83], [-2.2, 11.02, 9.9], [-2.19, 11.0, 12.97], [-4.41, 8.82, 12.96], [-4.48, 8.68, 16.07], [-2.14, 10.89, 16.19], [-6.61, 6.61, 6.92], [-0.0, 0.01, 6.67], [0.0, 0.01, 9.83], [-6.61, 6.61, 9.9], [-6.62, 6.62, 12.97], [-0.0, 0.01, 12.88], [-8.73, 4.4, 15.87], [-6.79, 6.69, 16.32], [2.2, 6.61, 6.92], [-0.0, 4.41, 6.67], [0.0, 4.41, 9.83], [2.2, 6.61, 9.9], [2.2, 6.62, 12.98], [-0.01, 4.41, 12.95], [0.08, 4.66, 16.02], [2.42, 6.6, 16.32], [-2.21, 2.21, 6.92], [-0.0, 8.82, 6.67], [0.0, 8.81, 9.83], [-2.2, 2.21, 9.9], [-2.22, 2.2, 12.97], [0.01, 8.81, 12.98], [0.05, 8.7, 16.15], [-2.24, 2.31, 16.33], [0.55, 5.62, 29.26], [2.65, 6.32, 29.11], [-2.19, 10.21, 28.57], [-4.4, 9.48, 28.47], [2.18, 4.33, 27.93], [-3.56, 11.59, 27.51], [3.0, 6.44, 26.86], [0.81, 5.71, 26.78], [-4.12, 9.57, 26.2], [-1.95, 10.29, 26.11], [-6.29, 8.85, 25.48], [-3.92, 11.47, 25.05], [0.55, 5.62, 24.46], [2.72, 6.35, 24.29], [-2.23, 10.19, 23.82], [-4.4, 9.48, 23.65], [2.12, 4.3, 23.05], [-3.54, 11.6, 22.6], [2.98, 6.42, 21.97], [0.82, 5.71, 21.93], [-4.13, 9.54, 21.35], [-1.96, 10.29, 21.21], [-6.26, 8.77, 20.57], [-3.92, 11.47, 20.16], [0.57, 5.64, 19.72], [2.76, 6.32, 19.39], [-2.26, 10.33, 18.95], [-4.4, 9.3, 18.98], [2.04, 4.41, 18.08], [-4.15, 11.23, 17.73], [-7.16, 6.72, 29.26], [-5.05, 7.42, 29.11], [-1.09, 6.91, 28.57], [-3.3, 6.17, 28.47], [-5.52, 5.43, 27.93], [-2.46, 8.29, 27.51], [-4.71, 7.54, 26.86], [-6.9, 6.81, 26.78], [-3.02, 6.26, 26.2], [-0.85, 6.99, 26.11], [-5.19, 5.54, 25.48], [-2.82, 8.17, 25.05], [-7.16, 6.72, 24.46], [-4.99, 7.45, 24.29], [-1.13, 6.89, 23.82], [-3.3, 6.18, 23.65], [-5.6, 5.42, 23.04], [-2.42, 8.29, 22.59], [-4.71, 7.53, 22.05], [-6.87, 6.81, 21.82], [-3.05, 6.27, 21.35], [-0.86, 6.96, 21.18], [-5.14, 5.63, 20.53], [-2.79, 8.13, 20.14], [-7.25, 6.71, 19.57], [-5.23, 7.33, 18.93], [-1.13, 6.79, 18.75], [-3.35, 6.28, 18.63], [-5.77, 5.25, 18.16], [-2.39, 8.49, 17.73], [-6.05, 3.42, 29.26], [-3.95, 4.12, 29.11], [0.01, 3.6, 28.57], [-2.2, 2.87, 28.47], [-0.02, 10.94, 27.93], [-1.36, 4.98, 27.51], [-3.6, 4.24, 26.86], [-5.8, 3.5, 26.78], [-1.92, 2.96, 26.2], [0.26, 3.69, 26.11], [-4.09, 2.24, 25.48], [-1.72, 4.86, 25.05], [-6.06, 3.42, 24.46], [-3.89, 4.14, 24.29], [-0.03, 3.59, 23.82], [-2.2, 2.87, 23.65], [-0.08, 10.89, 23.03], [-1.36, 4.99, 22.59], [-3.64, 4.23, 21.98], [-5.79, 3.51, 21.92], [-1.95, 2.96, 21.33], [0.22, 3.69, 21.22], [-4.07, 2.2, 20.52], [-1.77, 4.9, 20.1], [-6.02, 3.47, 19.72], [-3.93, 4.18, 19.16], [-0.1, 3.73, 18.94], [-2.22, 2.73, 18.94], [-0.2, 11.05, 17.99], [-1.98, 4.57, 17.62], [-0.55, 8.92, 29.26], [1.55, 9.63, 29.11], [-7.7, 4.7, 28.57], [3.31, 8.37, 28.47], [1.08, 7.63, 27.93], [-0.26, 1.68, 27.51], [1.9, 9.74, 26.86], [-0.29, 9.01, 26.78], [3.58, 8.47, 26.2], [-7.45, 4.79, 26.11], [1.42, 7.74, 25.48], [-0.61, 1.56, 25.05], [-0.55, 8.92, 24.46], [1.62, 9.65, 24.29], [-7.74, 4.69, 23.82], [3.3, 8.38, 23.65], [1.01, 7.63, 23.04], [-0.22, 1.69, 22.6], [1.89, 9.75, 22.05], [-0.25, 9.02, 21.77], [3.56, 8.47, 21.34], [-7.46, 4.78, 21.19], [1.43, 7.82, 20.58], [-0.62, 1.54, 20.19], [-0.63, 8.87, 19.51], [1.34, 9.53, 18.91], [-7.83, 4.56, 18.84], [3.23, 8.44, 18.8], [1.03, 7.36, 18.2], [-0.16, 1.87, 17.76]], "largest_force_eV_per_A": 0.055}, "notes_on_the_results": {"warnings": ["GdSb has few states at its Fermi level, which its faces, strain or doping can therefore move, and it's calculated without spin–orbit coupling.", "Co₂Si relaxed to a volume 6% under that of the measured structure from which it started."]}, "run_times": ["structure search with the learned potential PET-MAD and D3 (160 atoms): 456 s on 16 vCPUs (AMD EPYC).", "r²SCAN+rVV10 relaxation of a slab in our DFT code, 5 runs (40 to 160 atoms): 224 to 5,726 s each on 16 vCPUs (Intel Xeon).", "r²SCAN+rVV10 single point of a slab in our DFT code, 3 runs (160 atoms): 1,735 to 6,095 s each on 60 vCPUs (AMD EPYC, Intel Xeon).", "r²SCAN+rVV10 single point of a slab in our DFT code (40 atoms): 445 s on 16 vCPUs (Intel Xeon).", "r²SCAN+rVV10 relaxation of a slab in our DFT code, 3 runs (120 atoms): 122 to 198 s each on 16 vCPUs (AMD EPYC, Intel Xeon).", "r²SCAN+rVV10 single point of a slab in our DFT code, 3 runs (120 atoms): 292 to 765 s each on 16 vCPUs (Intel Xeon)."]}